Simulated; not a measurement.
{"formula": "GdBiF6", "space_group": "Amm2", "property": "Bader charges", "method": {"name": "r²SCAN, with Bader's analysis of the density", "program": "our DFT code", "known_error": "In our tests on over 100 crystals, our DFT code's and VASP's mean charges of an element differed by 0.01 e in the median, and by about 0.3 e at most, in perchlorates, where our DFT code's match a calculation with all the electrons."}, "notes": ["A Bader charge is not an oxidation state: in a salt it's usually smaller, and in an alloy it also counts how the atoms share the space.", "Our own script averages the atoms' charges, and gives any maximum of the density on a bond between two like atoms of a non-metal or metalloid to those atoms.", "The values leave out spin–orbit coupling.", "The remaining notes are on the crystal's structure and ground state.", "Without spin–orbit coupling, the gap in r²SCAN of a compound of Pb, Bi or Po can be far wider than the real one, as it is in PbTe and Bi₂Te₃.", "With spin–orbit coupling a gap in r²SCAN is usually too narrow, so it needn't be nearer the real one than the gap without.", "r²SCAN can choose the wrong magnetic order, or give one to a crystal that really has none."], "caution": "The crystal's structure or ground state is in some doubt; see the notes after the results.", "values": {"mean_charges_e": {"Gd": 2.39, "Bi": 2.31, "F": -0.78}, "mean_basin_volumes_Å3": {"Gd": 13.7, "Bi": 15.3, "F": 12.5}}, "structure": {"cell": {"a": 7.125, "b": 3.736, "c": 7.821}, "sites": [["Gd", "2a", 0, 0, 0], ["Bi", "2b", 0.5, 0, 0.5054], ["F", "2a", 0, 0, 0.2988], ["F", "2b", 0.5, 0, 0.215], ["F", "4c", 0.1765, 0, 0.5939], ["F", "4c", 0.3157, 0, 0.9122]], "relaxed_in": "r²SCAN", "starting_structure": "a calculated one, made by putting other elements into a structure from the Materials Project or the Crystallography Open Database and relaxing it with the learned potential PET-OMat"}, "ground_state": {"method": "r²SCAN", "program": "our DFT code", "energy_above_hull_meV_per_atom": 22, "magnetic_order": "ferromagnetic", "kind_of_order_is_decided_in_this_method": false}, "notes_on_the_results": {"notes": ["The remaining notes are on the crystal's structure and ground state.", "The magnetic order is undecided, since the lowest states are too close to rank with confidence."]}, "run_times": {"this_property": ["Our DFT code, r²SCAN single point with Bader charges (8 atoms, 384 k-points, spin-polarised): 1.9 min on 4 vCPUs (Intel Xeon)."]}}